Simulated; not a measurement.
{"formula": "Ti2MoCo", "space_group": "Fm-3m", "property": "optical response and colour of a metal", "method": {"name": "r²SCAN", "program": "dft", "known_error": "In our tests on 21 metals, its reflectance near 633 nm missed the measured one by 4 percentage points in the median, but by 19 to 28 in copper, TiN and AuAl₂, and in an earlier test by 38 in VN."}, "notes": ["The spectrum is that of independent particles, without local fields or spin–orbit coupling. The free electrons' damping isn't calculated, but taken as 0.1 eV. The transitions between bands are smeared by 0.1 eV, and their lifetimes, which would smooth peaks and dips, are left out.", "A reflectance is a flat surface's at normal incidence, and the colour is that of its mirror reflection in daylight. They and ε are means over polarisations. The film is free-standing and has that mean ε, and the sunlight is AM1.5G. The sphere is far smaller than the wavelength, and a value for a range is a mean over photon energy. The dip is the lowest clear local minimum from 390 to 750 nm, and its place is only rough.", "These are the figures of the magnetic order that is given, and can change much with that order. The plasma energy and colour can be far off if the moments are false.", "The lowest plasmon is taken as the first energy at which ε₁ rises through zero with an ε₂ under 2, or under 5 if that zero is sharp. The strongest peak of energy loss can lie far higher. Over 8 eV ε₁ often grazes zero, so the plasmon can be many eV wide, and another zero could have counted. Its energy hasn't been tested against measurement.", "The remaining notes are on the crystal's structure and ground state.", "r²SCAN puts the magnetic metals Cr, Fe and Co too low in energy beside many of their compounds, so one that has been made can seem unstable, most of all where that element is among its competing phases."], "caution": "The crystal's structure or ground state is in some doubt; see the notes after the results.", "values": {"unscreened_plasma_energy_of_free_electrons_eV": 5.14, "lowest_plasmon_eV": 10.4, "interband_onset_eV": null, "reflectance_percent": {"450 nm": 60, "550 nm": 58, "633 nm": 56, "650 nm": 56}, "permittivity_at_633_nm": {"ε1": 7.3, "ε2": 28}, "dip_in_reflectance": {"wavelength_nm": 650, "reflectance_percent": 56}, "interband_ε2": {"0.5 eV": 54, "0.75 eV": 55, "1 eV": 40, "1.25 eV": 44, "1.5 eV": 35, "2 eV": 28, "3 eV": 28, "5 eV": 11}, "colour_CIELAB": {"L*": 81, "a*": -1, "b*": -2, "C*": 2}, "sunlight_absorbed_by_an_opaque_piece_percent": 37, "daylight_through_a_10_nm_film_percent": 13, "absorption_of_a_small_sphere_in_water_um2_per_um3": {"400 to 700 nm": 8.4, "700 to 1350 nm": 3.9}, "mean_interband_ε2_from_800_to_2500_nm": 46}, "structure": {"cell": {"a": 6.098}, "sites": [["Ti", "8c", 0.25, 0.25, 0.25], ["Mo", "4a", 0, 0, 0], ["Co", "4b", 0.5, 0.5, 0.5]], "relaxed_in": "r²SCAN", "starting_structure": "a calculated one from the Open Quantum Materials Database"}, "ground_state": {"method": "r²SCAN", "program": "dft", "energy_above_hull_meV_per_atom": 66, "magnetic_order": "ferromagnetic", "kind_of_order_is_decided_in_this_method": false}, "notes_on_the_results": {"notes": ["The mean ε₁ first rises through zero at 0.98 eV, but with an ε₂ of 42 that is too damped to count as a plasmon. The lowest zero that is sharp, or has little loss, is the plasmon at 10.40 eV.", "Up to 8 eV, the mean ε₂ of the transitions between bands has local peaks of 61 at 0.6 eV and 33 at 2.4 eV. It is already over 1 at 0.3 eV, the lowest energy that is looked at, so no onset is given. A clear window, in which it stays under 1 just above the plasmon, is looked for only where the plasmon lies under 5 eV.", "The absorption of a small sphere of it in water has no strong, clear peak between 0.5 and 5 eV, but rises to 40 μm² per μm³ by 5 eV. The sphere's plasmon needs ε₁ near −3.5 and a small ε₂.", "The remaining notes are on the crystal's structure and ground state.", "The magnetic order is undecided, since the lowest states are too close to rank with confidence. DFT often gives a metal weak moments that the real one lacks, so this one's may not be real."]}, "run_times": {"this_property": ["r²SCAN single point with independent-particle optics (4 atoms, 16×16×16 k-mesh, 67 bands, k·p interpolation between the k-points, spin-polarised): 92 s on 4 vCPUs (AMD EPYC)."]}}